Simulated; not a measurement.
{"formula": "Ca6Pd5Ag", "space_group": "Cmmm", "property": "optical response and colour of a metal", "method": {"name": "r²SCAN", "program": "dft", "known_error": "In our tests on 21 metals, its reflectance near 633 nm missed the measured one by 4 percentage points in the median, but by 19 to 28 in copper, TiN and AuAl₂, and in an earlier test by 38 in VN."}, "notes": ["The spectrum is that of independent particles, without local fields or spin–orbit coupling. The free electrons' damping isn't calculated, but taken as 0.1 eV. The transitions between bands are smeared by 0.1 eV, and their lifetimes, which would smooth peaks and dips, are left out.", "A reflectance is a flat surface's at normal incidence, and the colour is that of its mirror reflection in daylight. They and ε are means over polarisations. The film is free-standing and has that mean ε, and the sunlight is AM1.5G. The sphere is far smaller than the wavelength, and a value for a range is a mean over photon energy.", "The lowest plasmon is taken as the first energy at which ε₁ rises through zero with an ε₂ under 2, or under 5 if that zero is sharp. The strongest peak of energy loss can lie far higher. Over 8 eV ε₁ often grazes zero, so the plasmon can be many eV wide, and another zero could have counted. Its energy hasn't been tested against measurement."], "structure": {"cell": {"a": 4.987, "b": 14.961, "c": 7.088}, "sites": [["Ca", "4k", 0, 0, 0.2412], ["Ca", "8n", 0, 0.3296, 0.2461], ["Pd", "2b", 0.5, 0, 0], ["Pd", "4i", 0, 0.1655, 0], ["Pd", "4j", 0, 0.1629, 0.5], ["Ag", "2c", 0.5, 0, 0.5]], "relaxed_in": "r²SCAN", "starting_structure": "a calculated one from the Alexandria database"}, "values": {"unscreened_plasma_energy_of_free_electrons_eV": 4.43, "least_unscreened_plasma_energy_over_polarisations_eV": 4.34, "polarisation_of_plasmon_and_onset": "none, as they are those of the mean ε", "lowest_plasmon_eV": 9.66, "interband_onset_eV": null, "reflectance_percent": {"450 nm": 51, "550 nm": 69, "633 nm": 77, "650 nm": 78}, "permittivity_at_633_nm": {"ε1": -12, "ε2": 6.9}, "interband_ε2": {"0.5 eV": 20, "0.75 eV": 36, "1 eV": 65, "1.25 eV": 42, "1.5 eV": 18, "2 eV": 6.3, "3 eV": 4.8, "5 eV": 3.5}, "plasmonic_quality_−ε1/ε2_at_633_nm": 1.8, "colour_CIELAB": {"L*": 86, "a*": 3, "b*": 16, "C*": 16}, "sunlight_absorbed_by_an_opaque_piece_percent": 30, "daylight_through_a_10_nm_film_percent": 50, "width_of_hyperbolic_range_eV": 0.0, "absorption_of_a_small_sphere_in_water_um2_per_um3": {"400 to 700 nm": 39, "700 to 1350 nm": 3.1}, "mean_interband_ε2_from_800_to_2500_nm": 39}, "ground_state": {"method": "r²SCAN", "program": "dft", "energy_above_hull_meV_per_atom": 20, "magnetic_order": "none"}, "notes_on_the_results": {"notes": ["The free electrons' plasma energy is 4.43 eV (4.5 along a, 4.4 along b and 4.3 along c). The mean ε₁ first rises through zero at 0.69 eV, but with an ε₂ of 37 that is too damped to count as a plasmon. The lowest zero that is sharp, or has little loss, is the plasmon at 9.66 eV.", "Up to 8 eV, the mean ε₂ of the transitions between bands has local peaks of 65 at 1.0 eV and 5.6 at 6.1 eV. It is already over 1 at 0.3 eV, the lowest energy that is looked at, so no onset is given. A clear window, in which it stays under 1 just above the plasmon, is looked for only where the plasmon lies under 5 eV.", "Between 0.5 and 5 eV, a small sphere of it in water absorbs with its most prominent peak at 3.80 eV, where its cross-section for each volume is 76 μm² per μm³ and ε is −1.1 + 3.6i for the polarisation that absorbs most. The sphere's plasmon needs ε₁ near −3.5 and a small ε₂."]}, "run_times": {"this_property": ["r²SCAN single point with independent-particle optics (12 atoms, 216 k-points, 108-point k-mesh for the optics, 217 bands, k·p interpolation between the k-points): 2.6 min on 4 vCPUs (AMD EPYC)."]}}